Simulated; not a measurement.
{"series": "Core levels after adsorption of compounds of Ga on bare Mo(110)", "what_changes": "the ligands", "about": "These values are gathered from the members' own records, and the series may have further members that aren't given here. A pair of members is compared in the methods that have both. The methods disagree on it if two put it in opposite orders, each by more than any stated margin, and it's otherwise too close to tell if one is within that margin. Signs are counted likewise. A percentage is null where the mean size is within the margin. Agreement between methods doesn't show that they're right.", "quantities": [{"quantity": "Ga 2p3/2 binding energy from the Fermi level, in eV", "methods_and_checks": ["Plane-wave PAW DFT in VASP 6.6.1, as the difference of total energies with and without a core hole, corrected on a surface for the hole's periodic images. Each functional takes the same structure, which r²SCAN+rVV10 in our DFT code relaxed, mostly from a learned potential's proposal. Each element's binding energies are tied to one measured line, so the functionals' agreement on their size shows little, and it's their changes between members that test them. The runs have a frozen core, and on our test molecules r²SCAN's 2p shifts of Al, Si, P and S were on average 6 to 7% larger than all-electron PySCF's, by up to 0.6 eV, and some metals' were off by as large a share or more. A small shift whose initial- and final-state parts nearly cancel can be off by a larger one. A member with unlike atoms of an element gives the sort that its note names. Unless the quantity names an element, that atom can be of another element from one member to the next, as the one that binds comes first. Outside metals each face has its own zero, its vacuum level, so a change of binding energy between faces includes that of their potentials, and spectra wouldn't show it as it stands. Members can differ in their site and coverage, and their own records have the known errors."], "members": [{"member": "GaMe3", "note": "2p3/2 of Ga in GaMe3, bonded to 3 C, and to 3 Mo of the surface; its sort is unchecked against measurements", "r²SCAN": 1116.17, "RPBE": 1116.13, "PBEsol": 1116.1}, {"member": "GaEt3", "note": "2p3/2 of Ga in GaEt3, bonded to 3 C, and to 3 Mo of the surface; its sort is unchecked against measurements", "r²SCAN": 1116.01, "RPBE": 1115.99, "PBEsol": 1115.95}], "agreement": {"margin": 0.1, "all methods": {"on_each_member's_sign": {"agree": 2, "disagree": 0}, "on_each_pair's_order": {"agree": 1, "disagree": 0}}, "RPBE against r²SCAN": {"on_each_member's_sign": {"agree": 2, "disagree": 0}, "on_each_pair's_order": {"agree": 1, "disagree": 0}, "mean_difference": -0.03, "mean_absolute_difference_as_percent_of_the_mean_size": 0.0, "mean_absolute_difference_in_changes_between_members_as_percent_of_their_mean_size": 12.5}, "PBEsol against r²SCAN": {"on_each_member's_sign": {"agree": 2, "disagree": 0}, "on_each_pair's_order": {"agree": 1, "disagree": 0}, "mean_difference": -0.065, "mean_absolute_difference_as_percent_of_the_mean_size": 0.0, "mean_absolute_difference_in_changes_between_members_as_percent_of_their_mean_size": 6.3}}}, {"quantity": "shift of the named atom's line from the free molecule's, in eV", "methods_and_checks": ["Plane-wave PAW DFT in VASP 6.6.1, as the difference of total energies with and without a core hole, corrected on a surface for the hole's periodic images. Each functional takes the same structure, which r²SCAN+rVV10 in our DFT code relaxed, mostly from a learned potential's proposal. Each element's binding energies are tied to one measured line, so the functionals' agreement on their size shows little, and it's their changes between members that test them. The runs have a frozen core, and on our test molecules r²SCAN's 2p shifts of Al, Si, P and S were on average 6 to 7% larger than all-electron PySCF's, by up to 0.6 eV, and some metals' were off by as large a share or more. A small shift whose initial- and final-state parts nearly cancel can be off by a larger one. A member with unlike atoms of an element gives the sort that its note names. Unless the quantity names an element, that atom can be of another element from one member to the next, as the one that binds comes first. Outside metals each face has its own zero, its vacuum level, so a change of binding energy between faces includes that of their potentials, and spectra wouldn't show it as it stands. Members can differ in their site and coverage, and their own records have the known errors."], "members": [{"member": "GaMe3", "note": "2p3/2 of Ga in GaMe3, bonded to 3 C, and to 3 Mo of the surface; counted from free GaMe3's Ga bonded to 3 C; its sort is unchecked against measurements", "r²SCAN": -2.36, "RPBE": -2.43, "PBEsol": -2.23}, {"member": "GaEt3", "note": "2p3/2 of Ga in GaEt3, bonded to 3 C, and to 3 Mo of the surface; counted from free GaEt3's Ga bonded to 3 C; its sort is unchecked against measurements", "r²SCAN": -2.12, "RPBE": -2.17, "PBEsol": -1.97}], "agreement": {"margin": 0.1, "all methods": {"on_each_member's_sign": {"agree": 2, "disagree": 0}, "on_each_pair's_order": {"agree": 1, "disagree": 0}}, "RPBE against r²SCAN": {"on_each_member's_sign": {"agree": 2, "disagree": 0}, "on_each_pair's_order": {"agree": 1, "disagree": 0}, "mean_difference": -0.06, "mean_absolute_difference_as_percent_of_the_mean_size": 2.7, "mean_absolute_difference_in_changes_between_members_as_percent_of_their_mean_size": 8.3}, "PBEsol against r²SCAN": {"on_each_member's_sign": {"agree": 2, "disagree": 0}, "on_each_pair's_order": {"agree": 1, "disagree": 0}, "mean_difference": 0.14, "mean_absolute_difference_as_percent_of_the_mean_size": 6.2, "mean_absolute_difference_in_changes_between_members_as_percent_of_their_mean_size": 8.3}}}, {"quantity": "C 1s binding energy from the Fermi level, in eV", "methods_and_checks": ["Plane-wave PAW DFT in VASP 6.6.1, as the difference of total energies with and without a core hole, corrected on a surface for the hole's periodic images. Each functional takes the same structure, which r²SCAN+rVV10 in our DFT code relaxed, mostly from a learned potential's proposal. Each element's binding energies are tied to one measured line, so the functionals' agreement on their size shows little, and it's their changes between members that test them. The runs have a frozen core, and on our test molecules r²SCAN's 2p shifts of Al, Si, P and S were on average 6 to 7% larger than all-electron PySCF's, by up to 0.6 eV, and some metals' were off by as large a share or more. A small shift whose initial- and final-state parts nearly cancel can be off by a larger one. A member with unlike atoms of an element gives the sort that its note names. Unless the quantity names an element, that atom can be of another element from one member to the next, as the one that binds comes first. Outside metals each face has its own zero, its vacuum level, so a change of binding energy between faces includes that of their potentials, and spectra wouldn't show it as it stands. Members can differ in their site and coverage, and their own records have the known errors."], "members": [{"member": "GaMe3", "note": "1s of C in GaMe3, bonded to 3 H and Ga, and to Mo of the surface; its sort is unchecked against measurements", "r²SCAN": 283.57, "RPBE": 283.62, "PBEsol": 283.65}, {"member": "GaEt3", "note": "1s of C in GaEt3, bonded to 2 H, C and Ga, and to Mo of the surface; its sort is unchecked against measurements", "r²SCAN": 283.73, "RPBE": 283.77, "PBEsol": 283.84}], "agreement": {"margin": 0.1, "all methods": {"on_each_member's_sign": {"agree": 2, "disagree": 0}, "on_each_pair's_order": {"agree": 1, "disagree": 0}}, "RPBE against r²SCAN": {"on_each_member's_sign": {"agree": 2, "disagree": 0}, "on_each_pair's_order": {"agree": 1, "disagree": 0}, "mean_difference": 0.045, "mean_absolute_difference_as_percent_of_the_mean_size": 0.0, "mean_absolute_difference_in_changes_between_members_as_percent_of_their_mean_size": 6.3}, "PBEsol against r²SCAN": {"on_each_member's_sign": {"agree": 2, "disagree": 0}, "on_each_pair's_order": {"agree": 1, "disagree": 0}, "mean_difference": 0.095, "mean_absolute_difference_as_percent_of_the_mean_size": 0.0, "mean_absolute_difference_in_changes_between_members_as_percent_of_their_mean_size": 18.7}}}, {"quantity": "shift from the substrate's own line, of a surface atom that the species has changed, in eV", "methods_and_checks": ["Plane-wave PAW DFT in VASP 6.6.1, as the difference of total energies with and without a core hole, corrected on a surface for the hole's periodic images. Each functional takes the same structure, which r²SCAN+rVV10 in our DFT code relaxed, mostly from a learned potential's proposal. Each element's binding energies are tied to one measured line, so the functionals' agreement on their size shows little, and it's their changes between members that test them. The runs have a frozen core, and on our test molecules r²SCAN's 2p shifts of Al, Si, P and S were on average 6 to 7% larger than all-electron PySCF's, by up to 0.6 eV, and some metals' were off by as large a share or more. A small shift whose initial- and final-state parts nearly cancel can be off by a larger one. A member with unlike atoms of an element gives the sort that its note names. Unless the quantity names an element, that atom can be of another element from one member to the next, as the one that binds comes first. Outside metals each face has its own zero, its vacuum level, so a change of binding energy between faces includes that of their potentials, and spectra wouldn't show it as it stands. Members can differ in their site and coverage, and their own records have the known errors."], "members": [{"member": "GaMe3", "note": "3d5/2 of surface Mo bonded to 10 Mo, and to C and Ga of the species; its sort is unchecked against measurements", "r²SCAN": -0.12, "RPBE": -0.14, "PBEsol": -0.13}, {"member": "GaEt3", "note": "3d5/2 of surface Mo bonded to H and 10 Mo, and to C and Ga of the species; its sort is unchecked against measurements", "r²SCAN": -0.08, "RPBE": -0.1, "PBEsol": -0.09}], "agreement": {"margin": 0.1, "all methods": {"on_each_member's_sign": {"agree": 1, "disagree": 0, "too_close_to_tell": 1}, "on_each_pair's_order": {"agree": 0, "disagree": 0, "too_close_to_tell": 1}}, "RPBE against r²SCAN": {"on_each_member's_sign": {"agree": 1, "disagree": 0, "too_close_to_tell": 1}, "on_each_pair's_order": {"agree": 0, "disagree": 0, "too_close_to_tell": 1}, "mean_difference": -0.02, "mean_absolute_difference_as_percent_of_the_mean_size": null, "mean_absolute_difference_in_changes_between_members_as_percent_of_their_mean_size": null}, "PBEsol against r²SCAN": {"on_each_member's_sign": {"agree": 1, "disagree": 0, "too_close_to_tell": 1}, "on_each_pair's_order": {"agree": 0, "disagree": 0, "too_close_to_tell": 1}, "mean_difference": -0.01, "mean_absolute_difference_as_percent_of_the_mean_size": null, "mean_absolute_difference_in_changes_between_members_as_percent_of_their_mean_size": null}}}]}